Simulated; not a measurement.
{"step": "CH3CNCH(CH2)CH2* → CH2CH(CH2)N* + CH3C*", "face": "NiAl(100)", "about": "Part of a network of reactions for the thermal atomic layer deposition of NiAl on itself. The slab was cut from the crystal at rev-vdW-DF2's lattice (a = 2.881 Å), and is 8.6 Å thick, with its lowest 57% of atoms held and Al outermost. In rev-vdW-DF2 its surface energy is 26% above that of the lowest face that was tried, (110), at chemical potentials midway between those of the film's equilibria with its two neighbouring solids. In rev-vdW-DF2's tests of this slab with Cl, CO and an adatom, a finer k-mesh than the energies' moved an energy of adsorption by up to 0.02 eV (1.4%), a wider cell (where the site was the same) by 0.007 eV (0.4%), and more held layers by 0.03 eV (1.9%), where the percentages are of those energies' mean size.", "method": "Plane-wave PAW DFT in our DFT code. rev-vdW-DF2 made the structures and vibrations, from starts that learned potentials proposed, and r²SCAN+rVV10, optB88-vdW and RPBE are single points on those structures. optB88-vdW is close kin to rev-vdW-DF2, so their agreement shows little, and RPBE has no dispersion, so it binds large fragments too weakly. A star marks what is adsorbed. Each fragment is alone in its cell on a clean face, where a film that grows is crowded and rough. Energies are electronic, with no zero-point energy unless they say so. The slab is Al48Ni36, with its lowest 48 atoms held, in a cell of 1.00 nm² by 25 Å, with a dipole correction. Its k-mesh is 2×2 shifted for structures and 3×3 shifted for energies, which are extrapolated from a Gaussian smearing of 0.2 eV. Each energy had a search for lower electronic states. rev-vdW-DF2's also tested for a magnet, and the other methods have spin only where it found one. Wavenumbers are with the slab held still, so by the reduced mass the stretch of a bond to one of its atoms is too low, by up to about half where that atom is much the lighter. Reactants and products are each at their lowest found, and apart, from runs that aren't among those timed here. Atoms count as bonded within 1.22 times the sum of their covalent radii plus 0.1 Å, and hollows of different stacking aren't told apart.", "search": "The learned potential PET-MAD began 18 scans and 40 guesses with the bonds half made, and refined the lowest, which it also tried at 24 other places. Another learned potential climbed from 32 copies of the lowest tops. DFT tried 1 of the lowest paths, and a lower one may exist. Moves between sites and conformers are taken to be faster than the step. One calculator jumped between all these structures, which is the likely cause of any warning on its trajectory's energy.", "known_errors": ["Against 15 barriers of small molecules on Ru, Rh, Ir and NiAl, derived from measurements (three are those of functionals that match molecular beams, one of them RPBE), the mean absolute error was 0.41 eV (46% of the mean size) in rev-vdW-DF2, 0.50 (55%) in r²SCAN+rVV10, 0.35 (39%) in optB88-vdW and 0.16 (18%) in RPBE. On average rev-vdW-DF2 put the 7 from the gas 0.56 eV (77%) too low, the 5 splittings on the surface 0.29 eV (31%) too low and the 3 recombinations 0.28 eV (22%) too high. In rev-vdW-DF2, 29 differences between them of over 0.2 eV (0.87 on average) were 58% off, and 86% had the right sign. So rev-vdW-DF2 missed our pass mark (0.2 eV and 25%, with differences under 50% off and 85% right in sign). RPBE met it. Trends between faces are barely tested. No measured case had a halogen, a precursor or a large ligand, or was on Mo or a silicide.", "A random 162 steps were searched again on PET-MAD alone, about three times as hard and from another seed. In rev-vdW-DF2 its top was over 0.1 eV lower (about 14% of a typical barrier) in 24, and that much higher in 11. Only 10 of the lower ones were converged saddles that lead to the products, and those were at most 0.5 eV lower.", "As a test of the program alone, VASP made r²SCAN+rVV10 single points on the same structures for 1099 steps of smaller fragments without spin. Its barriers differed from our DFT code's by a mean 0.004 eV (0.6% of their mean size), and by at most 0.03."], "outcome": "The top is a saddle that was converged on DFT's forces, with a negative curvature along its mode. DFT relaxations from its two sides gave the structures before and after it. Those could stop at 0.05 eV/Å, so either may be a shelf and no true minimum.", "top_above_the_reactants_eV": {"rev-vdW-DF2": 0.6, "r²SCAN+rVV10": 0.67, "optB88-vdW": 0.53, "RPBE": 0.67, "range": "0.14 eV, 23% of their mean size (0.14 eV without RPBE)"}, "reaction_energy_eV": {"rev-vdW-DF2": -0.71, "r²SCAN+rVV10": -0.71, "optB88-vdW": -0.8, "RPBE": -0.76, "range": "0.09 eV, 12% of their mean size (0.09 eV without RPBE)", "signs": "agree"}, "rates": {"about": "By transition-state theory, at kT/h over the highest in free energy of the top and the two sides, with no tunnelling, diffusion or count of equivalent paths. Where two fragments meet, a constant is per site, and is to be multiplied by both coverages. The adsorbate's atoms vibrate harmonically on a rigid slab, with imaginary modes and those under 50 cm⁻¹ raised to that, which understates the entropy of what is loosely bound.", "°C": [200, 300, 400], "forward": {"rev-vdW-DF2_zero_point_change_to_the_top_eV": -0.09, "rev-vdW-DF2_prefactor_over_the_top_at_300_°C_per_s": "1.7e+12", "log10_rate_constant_per_s": {"rev-vdW-DF2": [6.8, 7.8, 8.5], "r²SCAN+rVV10": [6.0, 7.2, 7.9], "optB88-vdW": [7.5, 8.4, 9.0], "RPBE": [6.1, 7.2, 8.0], "range": [1.5, 1.2, 1.1], "range_without_RPBE": [1.5, 1.2, 1.1]}}, "backward": {"rev-vdW-DF2_zero_point_change_to_the_top_eV": -0.02, "rev-vdW-DF2_prefactor_over_the_top_at_300_°C_per_s": "1.3e+12", "log10_rate_constant_per_s": {"rev-vdW-DF2": [-1.7, 0.7, 2.4], "r²SCAN+rVV10": [-2.4, 0.2, 1.9], "optB88-vdW": [-1.8, 0.6, 2.3], "RPBE": [-2.9, -0.3, 1.6], "range": [1.2, 1.0, 0.8], "range_without_RPBE": [0.7, 0.5, 0.5]}}}, "in_rev-vdW-DF2": {"apart": {"CH3CNCH(CH2)CH2*": "C to 1 Al (×3); N to 1 Al", "CH2CH(CH2)N*": "C to 1 Al (×2); N to 2 Al", "CH3C*": "C to 4 Al"}, "along_the_path": {"before": {"eV_against_the_top_on_the_structures_mesh": -0.44, "parting_N9–C10_Å": 1.57, "bonded": "C to 1 Al (×2); N to 2 Al; C to 2 Al"}, "top": {"eV_against_the_top_on_the_structures_mesh": 0.0, "parting_N9–C10_Å": 2.24, "bonded": "C to 1 Al (×2); N to 2 Al; C to 2 Al"}, "after": {"eV_against_the_top_on_the_structures_mesh": -0.4, "parting_N9–C10_Å": 3.19, "bonded": "C to 1 Al (×2); N to 2 Al; C to 2 Al"}}, "at_the_top": {"bonds_to_the_slab_Å": {"C1–Al(s)": [2.05], "C6–Al(s)": [2.05], "N9–Al(s)": [1.88, 1.88], "C10–Al(s)": [2.04, 2.04]}, "own_bonds_Å": {"C1–C4": 1.54, "C4–C6": 1.54, "C4–N9": 1.5, "C10–C11": 1.49}, "bader_charge_e": -3.77, "bader_charges_e": {"C1": -0.65, "C4": 0.32, "C6": -0.65, "N9": -1.58, "C10": -1.2, "C11": 0.04}, "work_function_eV": {"clean": 4.22, "with_it": 3.97}, "largest_move_of_a_slab_atom_Å": 0.28, "wavenumbers_cm-1": "245i 133 135 152 226 241 277 306 385 397 424 442 479 567 645 654 675 832 895 906 945 991 1013 1078 1088 1104 1142 1218 1245 1326 1371 1388 1394 1428 2825 2884 2892 2897 2933 2941 2946 2950", "structure_Å": "C1 0.00 0.00 2.04; H2 -0.70 0.42 2.79; H3 0.99 0.44 2.27; C4 0.04 -1.53 2.19; H5 0.43 -1.79 3.20; C6 -1.39 -2.09 2.04; H7 -1.41 -3.17 2.27; H8 -2.04 -1.60 2.79; N9 0.97 -2.16 1.19; C10 2.82 -3.39 1.44; C11 2.85 -3.40 2.93; H12 1.96 -3.89 3.38; H13 2.95 -2.40 3.38; H14 3.73 -3.99 3.25; Al(s) -0.54 0.61 0.16; Al(s) -2.16 -1.82 0.16; Al(s) 1.80 -1.06 -0.09; Al(s) 0.28 -3.34 -0.09; Al(s) 4.14 -2.62 0.08; Al(s) 2.62 -4.90 0.08"}}, "run_times": ["a search for a fragment's poses with the learned potential PET-MAD (98 atoms): 803 s on 16 vCPUs (Intel Xeon).", "a search for a step's saddles with the learned potential PET-MAD (98 atoms): 707 s on 16 vCPUs (Intel Xeon).", "rev-vdW-DF2 search for a saddle and its ends in our DFT code, with the learned potential PET-MAD choosing the steps (98 atoms): 502 s on 16 vCPUs (Intel Xeon).", "rev-vdW-DF2 relaxation of a slab in our DFT code (84 atoms): 53 s on 16 vCPUs (Intel Xeon).", "rev-vdW-DF2 single point on a slab in our DFT code, with a search for lower electronic states, 3 runs (84 to 98 atoms): 25 to 750 s each on 16 vCPUs (AMD EPYC, Intel Xeon).", "r²SCAN+rVV10 single point on a slab in our DFT code, with a search for lower electronic states, 2 runs (84 to 98 atoms): 204 to 214 s each on 16 vCPUs (AMD EPYC, Intel Xeon).", "optB88-vdW single point on a slab in our DFT code, with a search for lower electronic states, 2 runs (84 to 98 atoms): 37 to 44 s each on 16 vCPUs (AMD EPYC).", "RPBE single point on a slab in our DFT code, with a search for lower electronic states, 2 runs (84 to 98 atoms): 58 to 107 s each on 16 vCPUs (Intel Xeon).", "searches for saddles and their ends with a learned potential, and not DFT (98 atoms): 22 s on one shared H100.", "rev-vdW-DF2 force constants of an adsorbate by finite differences in our DFT code, 3 runs (98 atoms): 360 to 829 s each on 16 vCPUs (AMD EPYC, Intel Xeon)."]}